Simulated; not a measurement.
{"formula": "Sr2Ag3Zn4In", "space_group": "P-4m2", "property": "orbital make-up of the electronic states", "method": {"name": "r²SCAN, with Löwdin's projections of the states", "program": "our DFT code", "known_error": "In our tests on 61 crystals, our DFT code and VASP agreed within 0.05 eV on a centre and 1 point on a share nine times in ten, but another choice of orbitals often changes a share by 10 to 60% of itself, and typically moves a centre by 0.1 eV, or by 0.3 for an early metal's d and 0.7 for a metal's p."}, "notes": ["Our DFT code projects the states on free atoms' orbitals, made orthogonal by Löwdin's method, and our own script averages over energy, so counts and shares are approximate.", "A shell's centre is the mean energy of the middle 80% of its filled states, over all its element's atoms, and its marks are the means around their 10% and 90% points. Its count includes its share of the bonds, so a formally empty shell has one too.", "In our tests against measurement (in arXiv:1505.05245 and arXiv:2007.11150), r²SCAN put the d states of Zn and Cd 1.6 to 3.2 eV too high.", "Energies are from the Fermi level, and states are counted down to −12 eV, or −17 for Zn 3d, In 5s and In 5p. A shell may have gaps between its marks, so its centre is a mean and needn't be a level. Weight in a distant band can pull a mark far out, and the centre too.", "Densities of states are of both spins, and are converged to about 5%, except beside narrow peaks and in dips. Those at the Fermi level are averaged over about 0.1 eV, so beside a steep edge they take in its tail.", "The empty d shell of Sr is projected on for the shares, and not for the counts.", "The d shell of Sr is wide enough to take in part of the neighbours' states, so its weight at the Fermi level can be too high.", "These states are calculated without spin–orbit coupling, which would split In 5p."], "caution": "Some of these results are doubtful; see the notes after them.", "values": {"filled_shells": {"Ag 4d": {"electrons_per_atom": 9.9, "centre_eV": -5.15, "lower_mark_eV": -6.1, "upper_mark_eV": -4.5}, "Zn 3d": {"electrons_per_atom": 10.0, "centre_eV": -7.48, "lower_mark_eV": -7.7, "upper_mark_eV": -7.1}, "In 5s": {"electrons_per_atom": 1.6, "centre_eV": -5.5, "lower_mark_eV": -8.1, "upper_mark_eV": -1.9}, "In 5p": {"electrons_per_atom": 3.3, "centre_eV": -2.36, "lower_mark_eV": -6.0, "upper_mark_eV": -0.4}}, "states_at_the_fermi_level_per_eV_per_atom": 0.52, "mean_states_per_eV_per_atom_in_ranges_from_the_fermi_level": {"−1.5 to 0 eV": 0.38, "−0.3 to 0 eV": 0.44, "0 to 0.3 eV": 0.52, "0 to 1.5 eV": 0.43}, "shares_at_the_fermi_level_percent": {"Sr 4d": 33, "In 5p": 14, "Ag 4d": 3, "In 5s": 1, "Zn 3d": 1, "the rest": 49}, "states_at_the_fermi_level_per_eV_per_atom_of_its_element": {"Sr 4d": 0.85, "Ag 4d": 0.045, "Zn 3d": 0.007, "In 5s": 0.045, "In 5p": 0.74}}, "structure": {"cell": {"a": 4.46, "c": 11.15}, "sites": [["Sr", "2g", 0, 0.5, 0.2548], ["Ag", "1a", 0, 0, 0], ["Ag", "2g", 0, 0.5, 0.6264], ["Zn", "1c", 0.5, 0.5, 0.5], ["Zn", "1d", 0, 0, 0.5], ["Zn", "2g", 0, 0.5, 0.86], ["In", "1b", 0.5, 0.5, 0]], "relaxed_in": "r²SCAN", "starting_structure": "a calculated one from the Alexandria database"}, "ground_state": {"method": "r²SCAN", "program": "our DFT code", "energy_above_hull_meV_per_atom": 54, "magnetic_order": "none"}, "notes_on_the_results": {"notes": ["Within 1.5 eV of the Fermi level the density of states, per eV and atom and averaged over about 0.1 eV, is highest (0.53) at +0.10 eV. Within 1.5 eV of the Fermi level it is lowest (0.27) at the lower end of that range.", "The rest of the states lies in shells that aren't named, such as most elements' outer s, or in no orbital, as between the atoms. At the Fermi level it is so large that the named shells are a poor description. Most metals' empty p shells aren't projected on, so their neighbours' counts and shares take in part of that weight."]}, "run_times": {"this_property": ["Our DFT code, r²SCAN single point with density of states, 2 runs (10 atoms, 256 k-points, 1,350-point k-mesh for the density of states): 21 to 24 s each on 16 vCPUs (AMD EPYC).", "Of these, the runs added for the analysis of the shells (methods run: r²SCAN) used 6.4 vCPU-minutes.", "Of these, the runs added for the analysis of the Fermi level (methods run: r²SCAN) used 5.6 vCPU-minutes.", "A calculation may also rest on runs that weren't added for it."]}}